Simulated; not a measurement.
{"formula": "MgV4O8", "space_group": "C2", "property": "band gap and magnetic moments under pressure", "method": {"name": "r²SCAN+U (U = 1 eV on V), from cells of slightly less and more volume with the shape and atoms relaxed, at 0 K", "program": "dft", "known_error": "In our tests of r²SCAN on nine mostly stiff crystals without moments, the gap's dE/d ln V was on average 1.0 eV from the measured one and its dE/dP 7 meV per GPa, though a soft crystal's error per GPa can be many times that, and those tests say nothing of a magnet's slopes."}, "notes": ["The remaining notes are on the crystal's structure and ground state.", "The crystal's structure is within 0.1 Å of space group Imm2.", "In our tests on oxides, the gap in r²SCAN with a U missed measured ones by 0.5 eV on average, and was about as often too wide as too narrow.", "r²SCAN+U can choose the wrong magnetic order, or give one to a crystal that really has none.", "With a U, an order of the d orbitals can distort a crystal far more than it really does."], "caution": "The crystal's structure or ground state is in some doubt; see the notes after the results.", "structure": {"cell": {"a": 8.502, "b": 7.995, "c": 5.974, "beta": 134.23}, "sites": [["Mg", "2a", 0, 0, 0], ["V", "4c", 0.0001, 0.6096, 0.7513], ["V", "4c", 0.2424, 0.8826, 0.7447], ["O", "4c", 0.0023, 0.8635, 0.7278], ["O", "4c", 0.0034, 0.3893, 0.2258], ["O", "4c", 0.2076, 0.6189, 0.2069], ["O", "4c", 0.222, 0.631, 0.7202]], "relaxed_in": "r²SCAN+U (U = 1 eV on V)", "starting_structure": "a calculated one from the Materials Project"}, "values": {"gap_slope_with_pressure_meV_per_GPa": -28.5, "gap_slope_with_log_volume_eV": 3.74, "least_direct_gap_slope_with_log_volume_eV": 3.02, "log_moment_slope_with_log_volume": 0.26, "hydrostatic_bulk_modulus_GPa": 131}, "ground_state": {"method": "r²SCAN+U", "program": "dft", "energy_above_hull_meV_per_atom": 83, "band_gap_eV": 0.74, "magnetic_order": "antiferromagnetic"}, "notes_on_the_results": {"notes": ["With 2% less and more volume (steps of 0.02 in ln V), and the shape and atoms relaxed, in the same magnetic order, the pressure changes by +2.72 and −2.52 GPa, which is a bulk modulus of 131 GPa. Each 1% of volume changes a by 0.21%, b by 0.45% and c by 0.22%, and the angles too.", "The r²SCAN+U gap changes by −77 meV when squeezed and by +73 meV when stretched, so dE/d ln V is 3.74 eV and dE/dP is −28.5 meV per GPa.", "The least direct gap changes by −62 meV when squeezed and by +59 meV when stretched, so its dE/d ln V is 3.02 eV and its dE/dP is −23.1 meV per GPa.", "The integral of the spin density's size, which is 0.50 μB per atom, changes by −0.51% when squeezed and by +0.53% when stretched, so d ln m/d ln V is 0.26.", "The remaining notes are on the crystal's structure and ground state.", "The crystal's relaxation began in space group Imm2 with 13 atoms in the primitive cell, and didn't keep that symmetry.", "Another structure of this formula, one from the Materials Project in space group C2/m, lies 16 meV per atom below the crystal."]}, "run_times": {"this_property": ["r²SCAN+U relaxation in a fixed cell, 9 runs (26 atoms, 147 k-points, spin-polarised): from 39 s (1 step) to 2.6 min (7 steps) on 16 vCPUs (AMD EPYC), summing to 15 min.", "r²SCAN+U single point with band energies, 3 runs (26 atoms, 147 k-points, bands at 55 k-points, spin-polarised): 44 to 50 s each on 16 vCPUs (AMD EPYC), summing to 2.3 min.", "Together these used 4.6 vCPU-hours."]}}